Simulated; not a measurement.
{"formula": "Sc6SnGe2Te3", "space_group": "C2/m", "property": "plasma frequency and Fermi velocity", "method": {"name": "r²SCAN", "program": "The DFT code and BoltzTraP2 26.3.1", "known_error": "In our tests on 28 metals, its plasma frequencies missed the measured ones by 13% in the median and were mostly too high, most of all in the magnets Fe and FeSn, at 1.7 and 2.6 times the measured."}, "notes": ["BoltzTraP2 interpolated the bands from 1453 irreducible k-points. The sums over the Fermi surface are at 300 K, without spin–orbit coupling. The plasma frequency is Drude's, unscreened. All electrons are taken to have one mean free path λ, which isn't calculated. Correlations that make electrons heavier are left out."], "structure": {"cell": {"a": 17.906, "b": 4.05, "c": 8.257, "beta": 104.11}, "sites": [["Sc", "4i", 0.1664, 0, 0.1099], ["Sc", "4i", 0.1753, 0, 0.5658], ["Sc", "4i", 0.49, 0, 0.7507], ["Sn", "2a", 0, 0, 0], ["Ge", "4i", 0.3322, 0, 0.6637], ["Te", "2c", 0, 0, 0.5], ["Te", "4i", 0.3353, 0, 0.167]], "relaxed_in": "r²SCAN", "starting_structure": "a calculated one from the Alexandria database"}, "values": {"plasma_frequency_eV": 1.98, "rms_fermi_velocity_1e5_m_per_s": 4.81, "resistivity_times_mean_free_path_1e-16_ohm_m2": 62.7, "lowest_plasma_frequency_eV": 1.84, "highest_plasma_frequency_eV": 2.17, "resistivity_times_mean_free_path_along_best_axis_1e-16_ohm_m2": 53.9, "resistivity_times_mean_free_path_along_worst_axis_1e-16_ohm_m2": 70.7}, "ground_state": {"method": "r²SCAN", "program": "dft", "energy_above_hull_meV_per_atom": 33, "magnetic_order": "none"}, "notes_on_the_results": {"notes": ["The plasma frequency is 2.17 eV at 9° from the normal to the bc plane, 1.92 along b and 1.84 at 9° from c, with a root mean square of 1.98. On their own k-mesh, these sums have 0.16 states per eV and atom at the Fermi level.", "The resistivity times λ is 53.9 × 10⁻¹⁶ Ω m² at 10° from the normal to the bc plane, 65.8 along b and 70.7 at 10° from c, with a harmonic mean of 62.7."]}, "run_times": {"this_property": ["r²SCAN single point with band energies, 7 runs (12 atoms, 160 k-points): from 14 s (bands at 85 k-points) to 72 s (bands at 1,453 k-points) on 16 vCPUs (AMD EPYC), summing to 3.7 min.", "BoltzTraP2, band interpolation and Boltzmann transport, 4 runs (12 atoms, 6 bands): from 2 s (85 irreducible k-points) to 9 s (1,453 irreducible k-points) on 4 vCPUs (AMD EPYC), summing to 17 s.", "Together these used 61 vCPU-minutes."]}}